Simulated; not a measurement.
{"formula": "Sr3Te2S", "space_group": "P-3m1", "property": "lattice thermal conductivity", "of": {"temperature_K": 600}, "method": {"name": "the phonons' Boltzmann equation with three-phonon, four-phonon and isotope scattering, and wave-like tunnelling between branches, on forces from r²SCAN+rVV10", "program": "The DFT code, phono3py 4.13 and FourPhonon 1.3, with our own scripts for the force constants", "known_error": "In our test of r²SCAN near 300 K on 44 crystals that are bonded in three dimensions, it lay typically 13% above single crystals' measured values and 50% above polycrystals', and one in ten was off by a factor of 2."}, "notes": ["Te and S are ordered here on sites with like surroundings, over which a real sample may mix them at random. The conductivity is the ordered model's. Scattering by disorder is left out, so the disordered alloy's may be several times lower, above all where it mixes unlike masses.", "The conductivity is a mean over directions, for the perfect lattice as it is at 0 K, whether or not that survives to this temperature.", "The force constants were fitted to the forces in 124 randomly displaced supercells, with Born charges found by perturbation theory with r²SCAN.", "The strongest bonds set the cubic forces' share, which says little of a loosely held atom.", "The carriers' medians are weighted by the heat that each mode carries, and that of the free path needn't be the product of the other two. These medians follow whichever modes still carry the heat, so more scattering can raise them.", "Branches are counted from the lowest at each wavevector.", "The phonons' mesh has 2,023 wavevectors, and a listed mode's share of the heat is that of all its equivalent wavevectors together. The modes nearest Γ also stand for the longer waves that the mesh misses, so their shares, and those of the lowest frequencies, depend on the mesh. The four-phonon rates are sampled at random, so the lifetime and share of a mode that is scattered mostly that way can be far off.", "Tunnelling between branches is in the conductivity, and is left out of the shares of the heat and of the medians.", "An element's sites are numbered in the order in which the structure lists them.", "Wavevectors q are in the reciprocal axes of the conventional cell.", "The values leave out spin–orbit coupling.", "The remaining notes are on the crystal's structure and ground state.", "The gap in r²SCAN+rVV10 is typically 20 to 30% too narrow, by our tests.", "With spin–orbit coupling a gap in r²SCAN+rVV10 is usually too narrow, so it needn't be nearer the real one than the gap without."], "values": {"conductivity_W_per_m_K": 1.9, "conductivity_by_axis_W_per_m_K": {"a": 1.8, "b": 1.8, "c": 2.2}, "isotopically_pure_conductivity_W_per_m_K": 1.9, "conductivity_in_100_nm_grains_W_per_m_K": 1.6, "conductivity_by_axis_within_one_100_nm_grain_W_per_m_K": {"a": 1.5, "b": 1.5, "c": 1.7}, "frequency_below_which_heat_is_carried_in_100_nm_grains_cm-1": {"50%": 58, "90%": 109}, "percent_of_heat_by_the_lowest_three_branches_in_100_nm_grains": 59, "lattice_thermal_diffusivity_mm2_per_s": 1.6, "isochoric_heat_capacity_MJ_per_m3_K": 1.23, "heat_carriers": {"median_free_path_nm": 11, "median_speed_km_per_s": 1.8, "median_lifetime_ps": 5.6, "percent_of_heat_capacity_that_carries_half_the_heat": 3.5}, "frequency_below_which_heat_is_carried_cm-1": {"50%": 52, "90%": 104}, "percent_of_heat_by_frequency_cm-1": {"0 to 20": 14, "20 to 40": 23, "40 to 60": 24, "60 to 80": 19, "80 to 100": 9, "100 to 120": 6, "120 to 140": 3, "over 140": 3}, "percent_of_heat_by_branch": {"1": 25, "2": 21, "3": 20, "4": 7, "5": 8, "6": 6, "7 to 18": 14}, "modes_that_carry_the_most_heat": [{"branch": 1, "at": "q = (1/17, 0, 1/7)", "equivalent_wavevectors": 6, "frequency_cm-1": 13, "speed_km_per_s": 2.0, "lifetime_ps": 130, "percent_of_heat": 2.7}, {"branch": 3, "at": "q = (0, 0, 1/7)", "equivalent_wavevectors": 2, "frequency_cm-1": 16, "speed_km_per_s": 3.8, "lifetime_ps": 88, "percent_of_heat": 2.5}, {"branch": 2, "at": "q = (1/17, 0, 1/7)", "equivalent_wavevectors": 6, "frequency_cm-1": 13, "speed_km_per_s": 2.0, "lifetime_ps": 110, "percent_of_heat": 2.5}, {"branch": 3, "at": "q = (1/17, 0, 0)", "equivalent_wavevectors": 6, "frequency_cm-1": 20, "speed_km_per_s": 4.2, "lifetime_ps": 13, "percent_of_heat": 1.5}, {"branch": 1, "at": "q = (1/17, 1/17, 0)", "equivalent_wavevectors": 6, "frequency_cm-1": 18, "speed_km_per_s": 2.0, "lifetime_ps": 76, "percent_of_heat": 1.5}, {"branch": 3, "at": "q = (0, 1/17, 1/7)", "equivalent_wavevectors": 6, "frequency_cm-1": 26, "speed_km_per_s": 3.9, "lifetime_ps": 17, "percent_of_heat": 1.4}, {"branch": 1, "at": "q = (0, 1/17, 2/7)", "equivalent_wavevectors": 6, "frequency_cm-1": 20, "speed_km_per_s": 2.1, "lifetime_ps": 64, "percent_of_heat": 1.2}, {"branch": 1, "at": "q = (1/17, 1/17, 3/7)", "equivalent_wavevectors": 12, "frequency_cm-1": 30, "speed_km_per_s": 2.0, "lifetime_ps": 34, "percent_of_heat": 1.0}], "heat_capacity_weighted_anharmonic_linewidth_percent_of_frequency": 3.3, "that_linewidth_without_four_phonon_scattering_percent": 2.2, "cubic_forces_at_classical_thermal_displacements_percent_of_harmonic": 28, "four_phonon_percent_of_heat_carrying_phonons_scattering": 15, "tunnelling_percent_of_conductivity": 8}, "structure": {"cell": {"a": 4.55, "c": 11.216}, "sites": [["Sr", "1a", 0, 0, 0], ["Sr", "2d", "1/3", "2/3", 0.3537], ["Te", "2d", "1/3", "2/3", 0.8233], ["S", "1b", 0, 0, 0.5]], "relaxed_in": "r²SCAN+rVV10", "starting_structure": "a calculated one from the Open Quantum Materials Database"}, "ground_state": {"method": "r²SCAN+rVV10", "program": "dft", "energy_above_hull_meV_per_atom": 37, "magnetic_order": "none"}, "notes_on_the_results": {"notes": ["The conductivity would be 21% higher without four-phonon scattering, and 1% lower in the relaxation-time approximation.", "Our own correction for the longest sound waves, which phono3py's mesh samples poorly, gives 6% of the conductivity.", "The grains' walls are taken to scatter every phonon. The conductivity in grains includes 0.16 W/(m K) of tunnelling, which was calculated again with the walls' scattering added to the modes' widths. The values by axis within one grain include tunnelling.", "Tunnelling isn't calculated again for the mean values without four-phonon scattering and with one isotope of each element, but is held at 0.16 W/(m K).", "By the fitted force constants, the lowest optical mode at Γ is 69 cm⁻¹, moving the atoms mostly perpendicular to c, with 60% of its kinetic energy on Te and 40% on Sr (40% on Sr2); and the lowest mode of the waves that double the cell, at A, is 37 cm⁻¹, moving the atoms mostly perpendicular to c, with 59% of its kinetic energy on Te and 41% on Sr (27% on Sr1 and 14% on Sr2). Under 40 cm⁻¹ the fit can be off by tens of cm⁻¹, and can hide a weak instability. A mode can be low because its atoms are heavy, so these shares needn't show which atom is held most loosely.", "A separate calculation of its harmonic spectrum, by frozen waves, found no imaginary mode at its own wavevectors."]}, "run_times": {"this_property": ["Drawing of randomly displaced supercells: 1 s on 4 vCPUs (AMD EPYC).", "r²SCAN+rVV10 single point, 90 runs: from 7 s (30 atoms, 8 k-points) to 23 s (30 atoms, 20 k-points) on 16 vCPUs, summing to 15 min.", "r²SCAN+rVV10 single point, 38 runs: from 15 s (18 atoms, 16 k-points) to 21 s (24 atoms, 8 k-points) on 4 vCPUs (AMD EPYC), summing to 11 min.", "r²SCAN DFPT permittivity and Born charges with their ground state (6 atoms, 72 k-points, further k-points of its own for the field's response): 54 s on 4 vCPUs (AMD EPYC).", "phono3py and FourPhonon, phonon Boltzmann transport with three-phonon scattering and randomly sampled four-phonon processes, after a fit of force constants to given forces (6 atoms, 2,023 three-phonon q-points): 2.3 min on 16 vCPUs (AMD EPYC).", "Together these used 5.5 vCPU-hours."]}}